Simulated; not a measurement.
{"formula": "Sc6Si2PSe3", "space_group": "C2/m", "property": "Bader charges", "method": {"name": "r²SCAN, with Bader's analysis of the density", "program": "our DFT code", "known_error": "In our tests on over 100 crystals, our DFT code's and VASP's mean charges of an element differed by 0.01 e in the median, and by about 0.3 e at most, in perchlorates, where our DFT code's match a calculation with all the electrons."}, "notes": ["Sites are numbered by element in the order of the structure's list, and are given only where an element's atoms differ by 0.05 e or more.", "A Bader charge is not an oxidation state: in a salt it's usually smaller, and in an alloy it also counts how the atoms share the space.", "Our own script averages the atoms' charges, and gives any maximum of the density on a bond between two like atoms of a non-metal or metalloid to those atoms.", "Electrons between the atoms, as in an electride, count as an atom's unless the density has a maximum there."], "values": {"mean_charges_e": {"Sc": 1.64, "Si": -1.88, "P": -1.85, "Se": -1.4}, "charges_of_unlike_sites_e": {"Sc1": 1.63, "Sc2": 1.61, "Sc3": 1.67}, "mean_basin_volumes_Å3": {"Sc": 11.3, "Si": 29.7, "P": 28.1, "Se": 29.6}}, "structure": {"cell": {"a": 16.878, "b": 3.836, "c": 7.761, "beta": 104.14}, "sites": [["Sc", "4i", 0.162, 0, 0.0925], ["Sc", "4i", 0.1689, 0, 0.5758], ["Sc", "4i", 0.495, 0, 0.7618], ["Si", "4i", 0.3332, 0, 0.6664], ["P", "2a", 0, 0, 0], ["Se", "2c", 0, 0, 0.5], ["Se", "4i", 0.3344, 0, 0.1651]], "relaxed_in": "r²SCAN", "starting_structure": "a calculated one from the Alexandria database"}, "ground_state": {"method": "r²SCAN", "program": "our DFT code", "energy_above_hull_meV_per_atom": 30, "magnetic_order": "none"}, "run_times": {"this_property": ["Our DFT code, r²SCAN single point with Bader charges (12 atoms, 392 k-points): 17 s on 16 vCPUs (AMD EPYC)."]}}